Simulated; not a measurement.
{"formula": "Mg2MnTaO6", "space_group": "P1", "property": "Bader charges", "method": {"name": "r²SCAN+U (U = 1.7 eV on Mn), with Bader's analysis of the density", "program": "our DFT code", "known_error": "In our tests on over 100 crystals, our DFT code's and VASP's mean charges of an element differed by 0.01 e in the median, and by about 0.3 e at most, in perchlorates, where our DFT code's match a calculation with all the electrons."}, "notes": ["Sites are numbered by element in the order of the structure's list, and are given only where an element's atoms differ by 0.05 e or more.", "A Bader charge is not an oxidation state: in a salt it's usually smaller, and in an alloy it also counts how the atoms share the space.", "Our own script averages the atoms' charges, and gives any maximum of the density on a bond between two like atoms of a non-metal or metalloid to those atoms.", "The values leave out spin–orbit coupling.", "The remaining notes are on the crystal's structure and ground state.", "In our tests on oxides, the gap in r²SCAN with a U missed measured ones by 0.5 eV on average, and was about as often too wide as too narrow.", "r²SCAN+U can choose the wrong magnetic order, or give one to a crystal that really has none."], "caution": "The crystal's structure or ground state is in some doubt; see the notes after the results.", "values": {"mean_charges_e": {"Mg": 1.76, "Mn": 1.86, "Ta": 3.0, "O": -1.4}, "charges_of_unlike_sites_e": {"O1": -1.39, "O2": -1.4, "O3": -1.37, "O4": -1.38, "O5": -1.4, "O6": -1.45}, "mean_basin_volumes_Å3": {"Mg": 4.7, "Mn": 8.1, "Ta": 9.0, "O": 13.3}}, "structure": {"cell": {"a": 5.047, "b": 5.168, "c": 5.405, "alpha": 62.71, "beta": 89.7, "gamma": 61.67}, "sites": [["Mg", "1a", 0, 0, 0], ["Mg", "1a", 0.4957, 0.9979, 0.507], ["Mn", "1a", 0.2809, 0.429, 0.8741], ["Ta", "1a", 0.7842, 0.4231, 0.3769], ["O", "1a", 0.073, 0.2521, 0.1678], ["O", "1a", 0.1808, 0.2471, 0.6768], ["O", "1a", 0.4099, 0.5234, 0.1594], ["O", "1a", 0.5608, 0.526, 0.669], ["O", "1a", 0.7065, 0.8772, 0.2028], ["O", "1a", 0.8854, 0.9477, 0.6644]], "relaxed_in": "r²SCAN+U (U = 1.7 eV on Mn)", "starting_structure": "a calculated one from the Alexandria database"}, "ground_state": {"method": "r²SCAN+U", "program": "our DFT code", "energy_above_hull_meV_per_atom": 44, "magnetic_order": "ferromagnetic", "kind_of_order_is_decided_in_this_method": false}, "notes_on_the_results": {"notes": ["The remaining notes are on the crystal's structure and ground state.", "The magnetic order is undecided, since the lowest states are too close to rank with confidence.", "The gap depends on the order: in r²SCAN+U and on the same k-points, another state, with opposed spins and no net moment, has a gap that is 0.42 eV wider."]}, "run_times": {"this_property": ["Our DFT code, r²SCAN+U single point with Bader charges (10 atoms, 384 k-points, spin-polarised): 48 s on 16 vCPUs (AMD EPYC)."]}}